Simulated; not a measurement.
{"formula": "CaB5O8(OH)·H2O", "space_group": "P2_1/c", "property": "point defect", "of": {"defect": "La on Ca's site"}, "method": {"name": "r²SCAN+rVV10 supercell at one k-point, searched from several starting structures in PBEsol, corrected for its size, and set against HSE06's band edges", "program": "VASP 6.6.1, with our DFT code for the band edges and the permittivity, and pydefect 0.10.1 for the correction"}, "notes": ["Charges from +1 to −3 were calculated, in a supercell of 228 atoms whose images lie 11.2 Å apart. There, at one mean-value k-point, away from Γ, VASP relaxed 19 defect structures with PBEsol, and then, with r²SCAN+rVV10, the best at each charge that the defect held. A relaxation stops, often at its first step in the second functional, once it is predicted to gain under 4 meV more in the first or 8 meV in the second, and that gain is counted. One that runs out of steps may have up to 50 meV left. The size correction (after Kumagai and Oba) uses a static permittivity of 6.0 to 8.0 by axis.", "This La has its usual valence at a charge of +1, so at −1 the last electrons may be trapped on the host's atoms beside it. Only the nearest neighbours are listed, so longer bonds may be left out.", "The remaining notes are on the crystal's structure and ground state.", "The gap in r²SCAN+rVV10 is typically 20 to 30% too narrow, by our tests."], "caution": "Some of these results are doubtful; see the notes after them.", "structure": {"cell": {"a": 6.511, "b": 19.355, "c": 6.513, "beta": 119.4}, "sites": [["Ca", "4e", 0.1813, 0.1933, 0.0414], ["H", "4e", 0.1213, 0.0391, -0.0542], ["H", "4e", 0.1764, 0.5426, 0.093], ["H", "4e", 0.374, 0.0519, 0.1571], ["B", "4e", 0.0872, 0.155, 0.551], ["B", "4e", 0.2222, 0.6841, 0.3487], ["B", "4e", 0.3229, 0.6716, 0.0417], ["B", "4e", 0.3239, 0.0491, 0.6478], ["B", "4e", 0.4866, 0.6599, 0.7685], ["O", "4e", 0.0099, 0.1912, 0.3204], ["O", "4e", 0.0921, 0.6659, 0.8764], ["O", "4e", 0.1082, 0.0813, 0.5249], ["O", "4e", 0.2149, 0.0718, 0.0677], ["O", "4e", 0.2724, 0.6905, 0.5745], ["O", "4e", 0.3, 0.1884, 0.7257], ["O", "4e", 0.3337, 0.5217, 0.1632], ["O", "4e", 0.3902, 0.6721, 0.282], ["O", "4e", 0.4733, 0.5855, 0.7393], ["O", "4e", 0.5023, 0.6781, 0.9968]], "relaxed_in": "r²SCAN+rVV10", "starting_structure": "a measured one from the Crystallography Open Database"}, "values": {"stable_charges": null, "transition_levels": null, "formation_energy_with_fermi_level_at_valence_band_top_eV": null, "formation_energy_with_fermi_level_in_mid_gap_eV": null}, "ground_state": {"method": "r²SCAN+rVV10", "program": "our DFT code", "energy_above_hull_meV_per_atom": 8, "magnetic_order": "none"}, "notes_on_the_results": {"notes": ["The band edges are HSE06's, by our DFT code, 7.3 eV apart. Aligned by the mean electrostatic potential, HSE06's valence-band top lies 0.82 eV below r²SCAN+rVV10's, and its conduction-band bottom 0.46 eV above r²SCAN+rVV10's, whose gap is 6.04 eV with the supercell's settings. Unless it is said below, a deep level stays put while those edges move, so its depth changes by that edge's shift.", "The defect's levels aren't settled, since at a charge of 0, −2 and −3 a run didn't finish or didn't settle.", "The study goes on without counting those runs of the defect, so none of the numbers below is settled. That leaves no calculated state at a charge of −3, though one there may be stable. It may lie far lower, so any formation energy below may be far too high, and any charge beyond those that were calculated is a guess. As the Fermi level rises through the gap, the defect's charge goes from +1 to −1. (+1/−1) lies 4.66 eV above the valence-band top and 2.67 eV below the conduction-band bottom. It takes more than one electron at once (negative U), and there the charge 0 lies 1.64 eV higher. A missing state could only deepen the donor level.", "At a charge of +1, it has 9 O at 2.49 to 2.66 Å, where Ca had 9 O at 2.36 to 2.70 Å. At a charge of −1, it has 7 O at 2.24 to 2.70 Å, where Ca had 9 O at 2.36 to 2.70 Å (of which 2 O are now 2.75 to 2.83 Å away), and lies 0.3 Å off the site, and one H atom has moved 1.9 Å off its site.", "Formation energy, not settled: 0.92 eV with the Fermi level in mid-gap (−2.75 eV at the valence-band top and −0.75 eV at the conduction-band bottom), under the conditions of growth that favour the defect most, with chemical potentials, counted from the elements at 0 K, of −8.02 eV for La and −6.19 eV for Ca, in equilibrium with H₂ gas at 1000 K and 1 bar, solid CaB₄O₇ from the Materials Project, solid CaB₃O₄(OH)₃ from the Materials Project, solid Ca₂B₁₀O₁₆[B(OH)₃](OH)₂·H₂O and solid LaB₆O₈[B(OH)₃](OH)₅ (structure by analogy). Where the energy is below zero, the defect would form until it had moved the Fermi level. These energies put the crystal 8 meV per atom above its competing phases of other formulas, which is within the functional's error, so it is taken as level with them, which narrows the chemical potentials' range or fixes them.", "At a charge of 0, −2 and −3 at least one starting structure didn't settle, or rearranged the whole cell, and is left out. Where La has a partly filled d or f shell, its levels are less sure, since r²SCAN misplaces such a shell."], "on_the_method": {"known_error": "Twenty donors' levels were 0.15 eV from measured ones on average, but the seven deeper than 0.1 eV were 0.4 off and the worst 1.4; formation energies were 0.5 eV off for Schottky and Frenkel pairs, nearly all in halides, and a like calculation of neutral oxygen vacancies was 0.8 eV off."}}, "run_times": {"this_property": ["Our DFT code, r²SCAN single point, 2 runs (76 atoms): 13 s (12 k-points) and 36 s (72 k-points) on 16 vCPUs (AMD EPYC).", "Our DFT code, r²SCAN single point with band energies, 4 runs (76 atoms): from 15 s (12 k-points, bands at 10 k-points) to 41 s (12 k-points, bands at 54 k-points) on 16 vCPUs (AMD EPYC), summing to 97 s.", "Our DFT code, HSE06 single point with band energies (76 atoms, 9 k-points, bands at 1 k-point): 2.4 min on 32 vCPUs (AMD EPYC).", "Our DFT code, r²SCAN DFPT Γ-point phonons, permittivity and Born charges with their ground state (76 atoms, 12 k-points, further k-points of its own for the field's response): 4.3 min on 16 vCPUs (AMD EPYC).", "pydefect, finite-size charge corrections, 21 runs: 2 to 5 s each on 4 vCPUs, summing to 70 s.", "Its runs, timed or not, include those on the perfect crystal, and any on an element, but not those behind its hull of competing phases."]}}